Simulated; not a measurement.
{"subject": "Diffusion of one Co adatom on Ir(111) with a quarter monolayer of O", "series": ["Adatoms on Ir(111) with a quarter monolayer of O, in which the adatom changes", "Co adatoms on Ir(111), with a quarter monolayer of an adsorbate, in which the adsorbate changes"], "substrate": "The cell has Ir₆₄O₄ and one adatom, in 10.84 × 10.84 Å at 60°, and is 23.4 Å high. It was cut from the fcc crystal (a = 3.834 Å in r²SCAN+rVV10), with close-packed rows along x, and its lowest 32 atoms are held. The added element's arrangement is a chosen model, p(2×2) and begun in the fcc hollows, and wasn't compared with others, such as mixed, clustered or misfitted ones. The clean slab was relaxed in each semilocal method, also from one random shake, which found nothing lower by over 0.02 eV. The lowest site's slab was also relaxed without its adatom. That found nothing lower in r²SCAN+rVV10, PBEsol and RPBE. No other reconstruction was tried, whatever the real face does.", "method": {"r²SCAN+rVV10": "Plane-wave PAW in the DFT code, with a cutoff of 570 eV (the middle of a smooth one), 3 × 3 k-points centred on Γ, Gaussian smearing of 0.15 eV extrapolated to zero, and a dipole correction. Spin is collinear, with a free moment. Each site and saddle is converged to 0.03 eV/Å on DFT's own forces, and each saddle's DFT curvature along its path is negative or nearly zero, unless a doubt says otherwise. Forces had an SCF tolerance of 1e-6 eV an atom, which is looser than the default. Each energy had the default, and the program's search for lower electronic states. Its search took in a site that another search had found, and that proved lower in this method.", "PBEsol": "Converged in the same way at its own lattice constant (-0.1%), with a cutoff of 510 eV. It had a search of its own, from r²SCAN+rVV10's paths. Its search took in a site that another search had found, and that proved lower in this method.", "RPBE": "Converged in the same way at its own lattice constant (+1.4%), with a cutoff of 510 eV. r²SCAN+rVV10's points didn't give its barriers, so it had a search of its own, from those paths.", "search": "The learned potential PET-MAD-S v1.6.0 and then PET-OMat-S v1.0.0, corrected to this case's 130 r²SCAN+rVV10 points, proposed the structures. From 10 unlike places it found 37 sites and traced 109 paths between sites. Exchange with the surface's atoms isn't covered. Every energy here is DFT's, but which sites a saddle joins, and the stability of each point in other directions, rest on that corrected potential.", "left_out": "The energies have no zero-point or thermal part, and no spin–orbit coupling. The cell is neutral, and the surface has no defects but those named."}, "known_errors": ["No measurement on a strained, capped, alloyed or partly covered metal was compared. Against 87 measured barriers on flat faces, mostly of metals, r²SCAN+rVV10's median error is 26% (0.08 eV), more often too high than too low, which misses our mark of 20%. Between cases that share an adatom or a substrate and differ by over 0.1 eV, it has the right order in 169 of 186 pairs, with a mean error of 47% of the mean difference. The measurements have errors too, and those of different laboratories sometimes differ severalfold. On the 67 that all three have, the median errors are 25% in r²SCAN+rVV10, 26% in PBEsol and 19% in RPBE.", "Against 26 measured adsorption energies of metal atoms, nearly all on metals, r²SCAN+rVV10's median error is 26% (0.53 eV; always guessing the measured median gives 15%), and it binds too strongly in 21. That misses our mark of 10%.", "A harder search from other starts, begun on another potential, was made for 24 random cases of this sort. It changed none of 31 barriers by over 0.03 eV, and 2 more had a value in only one of the searches. Rearranged structures are only met by chance, and it met one over 0.1 eV below the usual search's lowest in 1 of those cases. In one its lowest site was 1.6 eV (20%) higher.", "In 15 random cases on flat metals, two more layers with a finer k-mesh and more vacuum changed barriers by a mean of 0.01 eV (2% of their mean size) and at most 0.03 eV, and adsorption energies by a mean of 0.04 eV (1% or less of their mean size) and at most 0.14 eV. In 1 case the larger cell gave no barrier. In one more the two cells' lowest sites were unlike structures, 2.8 eV apart.", "In 11 random cases on flat metals, a wider cell changed barriers by a mean of 0.01 eV (3% of their mean size) and at most 0.07 eV, and adsorption energies by a mean of 0.04 eV (1% of their mean size) and at most 0.11 eV. In one more the two cells' lowest sites were unlike structures, 1.1 eV apart."], "meanings": "An adsorption energy is from the clean slab and the free atom, and is negative where the atom binds. A barrier for hopping is the highest saddle on the lowest route that was found from the adatom's lowest site to a copy of it, less that site's energy. A structure counts as rearranged, and not as a site, if an atom of the slab has left its place, or if the adatom lies over 2 Å below where it would touch the slab from above (by covalent radii). The capping O isn't counted in that height, so a site may lie between the caps or under them. At a site the O may have moved to the next hollow, but not off the slab.", "doubts": ["Some of these results are doubtful; see the notes after them."], "energies_eV": {"barrier for hopping, in the easiest direction": {"r²SCAN+rVV10": 0.585, "PBEsol": 0.7, "RPBE": 0.87}, "adsorption energy": {"r²SCAN+rVV10": -3.999, "PBEsol": -4.817, "RPBE": -3.829}, "adsorption energy in the rearranged structure": {"r²SCAN+rVV10": -4.304}}, "agreement_between_methods": ["They agree on the sign of each energy that more than one of them gives."], "routes_in_r²SCAN+rVV10": {"barrier for hopping, in the easiest direction": "Routes of this height span the whole plane. On the corrected potential one of them has 15 moves, of 0.1, 0.3, 1.3, 0.2, 0.2, 0.2, 1.3, 0.3, 0.5, 0.4, 0.4, 0.3, 0.4, 0.5 and 0.1 Å, and advances by (5.4, 0.0) Å. A move of under 0.3 Å is the surface's own rearrangement, such as a dimer's flip. At its highest saddle it is mostly the surface's atoms that move."}, "sites_and_saddles_in_r²SCAN+rVV10": {"lowest site": {"nearest_neighbours_A": "1 O at 1.72, 1 O at 1.82, 1 Ir at 2.44, 1 Ir at 2.51, 1 Ir at 2.78", "height_over_the_clean_slab's_outermost_atom_A": 0.74, "most_displaced_atom_of_the_slab": "O, by 1.70 Å, with its neighbours 1 Co at 1.72, 1 Ir at 1.98 Å", "adatom's_Bader_charge_e": 1.01, "adatom's_Hirshfeld_moment_muB": 1.92, "cell's_moment_muB": 2.41, "change_in_the_work_function_eV": -0.18, "atoms_around_the_adatom_A": "Co 0.00 0.00 0.00; O -0.18 1.71 0.04; O 0.77 -1.62 -0.31; Ir -1.33 -0.36 -2.02; Ir 1.49 -0.42 -1.97; Ir 0.06 2.02 -1.90; Ir 0.06 -2.71 -1.92; Ir -2.68 1.99 -2.01; Ir 2.79 1.96 -1.93"}, "saddle of the hop": {"energy_over_the_lowest_site_eV": 0.585, "nearest_neighbours_A": "1 O at 1.72, 1 O at 1.82, 1 Ir at 2.44, 1 Ir at 2.51, 1 Ir at 2.78", "height_over_the_clean_slab's_outermost_atom_A": 0.75, "most_displaced_atom_of_the_slab": "O, by 1.72 Å, with its neighbours 1 Co at 1.72, 1 Ir at 1.98 Å", "adatom's_Bader_charge_e": 1.01, "adatom's_Hirshfeld_moment_muB": 1.93, "cell's_moment_muB": 2.58, "change_in_the_work_function_eV": -0.12, "adatom's_rough_share_of_the_motion_along_the_path": 0.0, "atoms_around_the_adatom_A": "Co 0.00 0.00 0.00; O -0.17 1.71 0.04; O 0.77 -1.62 -0.31; Ir -1.33 -0.36 -2.02; Ir 1.49 -0.42 -1.97; Ir 0.03 2.02 -1.91; Ir 0.06 -2.72 -1.92; Ir -2.67 1.98 -2.01; Ir 2.82 1.97 -1.92"}, "other site 1": {"energy_over_the_lowest_site_eV": 0.091, "nearest_neighbours_A": "3 O at 1.71, 3 Ir at 2.74", "height_over_the_clean_slab's_outermost_atom_A": 1.04, "most_displaced_atom_of_the_slab": "O, by 1.64 Å, with its neighbours 1 Co at 1.71, 1 Ir at 1.94 Å", "adatom's_Hirshfeld_moment_muB": 1.4, "cell's_moment_muB": 1.65, "change_in_the_work_function_eV": -0.07, "atoms_around_the_adatom_A": "Co 0.00 0.00 0.00; O 0.00 -1.70 -0.24; O -1.47 0.85 -0.24; O 1.47 0.85 -0.24; Ir 1.43 0.82 -2.18; Ir -1.43 0.82 -2.18; Ir 0.00 -1.65 -2.18; Ir 0.00 3.12 -2.31; Ir -2.71 -1.56 -2.31; Ir 2.71 -1.56 -2.31"}, "other site 2": {"energy_over_the_lowest_site_eV": 0.162, "nearest_neighbours_A": "1 O at 1.72, 2 Ir at 2.41, 1 Ir at 2.67", "height_over_the_clean_slab's_outermost_atom_A": 0.62, "most_displaced_atom_of_the_slab": "O, by 1.58 Å, with its neighbours 1 Co at 1.72, 1 Ir at 1.99 Å", "adatom's_Bader_charge_e": 0.78, "adatom's_Hirshfeld_moment_muB": 2.05, "cell's_moment_muB": 2.5, "change_in_the_work_function_eV": -0.26, "atoms_around_the_adatom_A": "Co 0.00 0.00 0.00; O -1.48 -0.86 0.17; Ir 1.12 -1.01 -1.87; Ir -0.32 1.47 -1.88; Ir -1.70 -0.98 -1.80; Ir 2.36 1.36 -1.86; Ir -0.30 -3.30 -1.88; Ir -3.01 1.39 -1.88"}, "other site 3": {"energy_over_the_lowest_site_eV": 0.182, "nearest_neighbours_A": "1 O at 1.72, 1 O at 1.82, 1 Ir at 2.45, 1 Ir at 2.51, 1 Ir at 2.76", "height_over_the_clean_slab's_outermost_atom_A": 0.75, "most_displaced_atom_of_the_slab": "O, by 1.70 Å, with its neighbours 1 Co at 1.72, 1 Ir at 1.97 Å", "adatom's_Bader_charge_e": 1.01, "adatom's_Hirshfeld_moment_muB": 1.93, "cell's_moment_muB": 2.74, "change_in_the_work_function_eV": -0.17, "atoms_around_the_adatom_A": "Co 0.00 0.00 0.00; O -0.16 1.71 0.03; O 0.76 -1.62 -0.30; Ir -1.32 -0.38 -2.02; Ir 1.48 -0.45 -1.97; Ir 0.02 1.98 -1.91; Ir 0.08 -2.73 -1.92; Ir -2.68 1.97 -2.02; Ir 2.82 1.92 -1.94"}, "rearranged structure": {"energy_over_the_lowest_site_eV": -0.305, "nearest_neighbours_A": "1 O at 1.73, 1 O at 1.74, 1 Ir at 2.46, 1 Ir at 2.47", "height_over_the_clean_slab's_outermost_atom_A": 0.75, "most_displaced_atom_of_the_slab": "O, by 2.06 Å, with its neighbours 1 Co at 1.73, 1 Ir at 1.97 Å", "adatom's_Bader_charge_e": 1.03, "adatom's_Hirshfeld_moment_muB": 1.81, "cell's_moment_muB": 1.87, "change_in_the_work_function_eV": -0.04, "atoms_around_the_adatom_A": "Co 0.00 0.00 0.00; O -1.50 -0.85 -0.03; O 1.51 0.87 -0.03; Ir -0.69 1.19 -2.04; Ir 0.71 -1.21 -2.03; Ir -2.04 -1.17 -1.90; Ir 2.04 1.17 -1.91; Ir -0.67 -3.53 -1.96; Ir 0.72 3.55 -1.96; Ir -3.42 1.21 -2.02; Ir 3.43 -1.20 -2.03"}}, "in_the_other_searches": {"PBEsol": {"lowest site": {"nearest_neighbours_A": "3 O at 1.68, 3 Ir at 2.66", "size_of_the_adatom's_moment_muB": 0.36}, "saddle of the easiest hop": {"nearest_neighbours_A": "1 O at 1.74, 1 Ir at 2.34, 1 Ir at 2.49, 1 Ir at 2.52", "size_of_the_adatom's_moment_muB": 1.64}}, "RPBE": {"lowest site": {"nearest_neighbours_A": "3 O at 1.72, 3 Ir at 2.73", "size_of_the_adatom's_moment_muB": 0.75}, "saddle of the easiest hop": {"nearest_neighbours_A": "1 O at 1.75, 1 Ir at 2.40, 1 Ir at 2.54", "size_of_the_adatom's_moment_muB": 2.24}}}, "clean_surface": {"work_function_eV": {"r²SCAN+rVV10": 5.73, "PBEsol": 5.71, "RPBE": 5.51}, "top_layer's_d_band_centre_from_the_Fermi_level_eV": {"r²SCAN+rVV10": {"Ir": -2.46}}}, "free_atom": {"moment_muB": {"r²SCAN+rVV10": 3.0, "PBEsol": 3.0, "RPBE": 3.0}}, "notes_on_the_results": {"doubts": ["The search in RPBE stopped at its limit of paths or time, with rival routes untraced, so a barrier may be too high, and the direction that is called the easiest is only the easiest that was found.", "RPBE converged on a lower minimum than the one given, which the search's last paths don't include, so it may have missed a lower site.", "The search met a structure in which the atom has gone beneath the surface, or displaced or reacted with its atoms, and which is 0.30 eV lower in r²SCAN+rVV10, 0.39 eV lower in PBEsol and 0.17 eV lower in RPBE. So any barriers are those of a metastable adatom, and the barrier to that structure, which wasn't calculated, may be lower.", "In r²SCAN+rVV10, PBEsol and RPBE a path between sites that is lower than the hop leads down into a rearranged structure, on the corrected potential. It wasn't counted as a hop, so the atom may well sink or react before it hops, and no rates are given.", "The methods give the adatom unlike spins at its lowest site, with 1.9 μB in r²SCAN+rVV10, 0.4 μB in PBEsol and 0.7 μB in RPBE."]}, "run_times": ["r²SCAN+rVV10 relaxation of a bulk metal in the DFT code (1 atoms): 12 s on 8 vCPUs (AMD EPYC).", "r²SCAN+rVV10 relaxation of a clean slab (68 atoms): 649 s on 16 vCPUs (AMD EPYC).", "search for sites and paths on the learned potential PET-MAD-S v1.6.0 (69 atoms): 350 s on 8 vCPUs (AMD EPYC).", "r²SCAN+rVV10 single points that steer the search in the DFT code, 12 runs (69 atoms): 294 to 1,674 s each on 16 vCPUs (AMD EPYC, AMD EPYC 9755, Intel Xeon, Intel Xeon 6975P-C).", "search for sites and paths on the learned potential PET-MAD-S v1.6.0, corrected to the DFT points so far (69 atoms): 574 s on 8 vCPUs (AMD EPYC).", "search for sites and paths on the learned potential PET-OMat-S v1.0.0, corrected to the DFT points so far, 5 runs (69 atoms): 223 to 3,032 s each on 8 vCPUs (AMD EPYC, Intel Xeon).", "r²SCAN+rVV10 points that settle a minimum, and its search for lower states, in the DFT code, 4 runs (69 atoms): 1,281 to 2,434 s each on 16 vCPUs (AMD EPYC).", "r²SCAN+rVV10 points that settle a saddle, and its search for lower states, in the DFT code, 3 runs (69 atoms): 1,465 to 4,354 s each on 16 vCPUs (AMD EPYC, Intel Xeon).", "r²SCAN+rVV10 single point of a clean slab, with the search for lower states, in the DFT code (68 atoms): 1,748 s on 16 vCPUs (Intel Xeon).", "r²SCAN+rVV10 states of a free atom in the DFT code (1 atoms): 275 s on 8 vCPUs (AMD EPYC).", "r²SCAN+rVV10 single points for the adatom's vibrations in the DFT code, 2 runs (69 atoms): 1,498 to 2,458 s each on 16 vCPUs (AMD EPYC, Intel Xeon).", "PBEsol relaxation of a bulk metal in the DFT code (1 atoms): 8 s on 8 vCPUs (AMD EPYC).", "PBEsol relaxation of a clean slab, 2 runs (68 atoms): 68 to 329 s each on 16 vCPUs (AMD EPYC, Intel Xeon).", "PBEsol single point of a clean slab, with the search for lower states, in the DFT code (68 atoms): 764 s on 16 vCPUs (Intel Xeon).", "PBEsol states of a free atom in the DFT code (1 atoms): 52 s on 8 vCPUs (AMD EPYC).", "PBEsol points that settle a minimum, and its search for lower states, in the DFT code, 3 runs (69 atoms): 384 to 1,096 s each on 16 vCPUs (AMD EPYC, Intel Xeon).", "PBEsol points that settle a saddle, and its search for lower states, in the DFT code, 3 runs (69 atoms): 494 to 1,088 s each on 16 vCPUs (AMD EPYC, Intel Xeon).", "RPBE relaxation of a bulk metal in the DFT code (1 atoms): 9 s on 8 vCPUs (AMD EPYC).", "RPBE relaxation of a clean slab, 2 runs (68 atoms): 43 to 528 s each on 16 vCPUs (Intel Xeon, Intel Xeon 6975P-C).", "RPBE single point of a clean slab, with the search for lower states, in the DFT code (68 atoms): 287 s on 16 vCPUs (AMD EPYC).", "RPBE states of a free atom in the DFT code (1 atoms): 26 s on 8 vCPUs (AMD EPYC).", "RPBE points that settle a minimum, and its search for lower states, in the DFT code, 6 runs (69 atoms): 530 to 1,488 s each on 16 vCPUs (Intel Xeon).", "RPBE points that settle a saddle, and its search for lower states, in the DFT code, 10 runs (69 atoms): 406 to 2,253 s each on 16 vCPUs (AMD EPYC, Intel Xeon).", "RPBE single points that steer the search in the DFT code, 31 runs (69 atoms): 122 to 734 s each on 16 vCPUs (AMD EPYC, Intel Xeon).", "search for sites and paths on the learned potential PET-OMat-S v1.0.0, corrected to the DFT points so far, 30 runs (69 atoms): 1,266 to 10,974 s each on 16 vCPUs (AMD EPYC, Intel Xeon).", "RPBE single points that steer the search in the DFT code, 81 runs (69 atoms): 11 to 27 s each on one H100.", "RPBE points that settle a minimum, and its search for lower states, in the DFT code, 5 runs (69 atoms): 33 to 60 s each on one H100.", "RPBE points that settle a saddle, and its search for lower states, in the DFT code, 22 runs (69 atoms): 40 to 78 s each on one H100.", "r²SCAN+rVV10 points that settle a minimum, and its search for lower states, in the DFT code, 4 runs (69 atoms): 58 to 78 s each on one H100.", "PBEsol points that settle a minimum, and its search for lower states, in the DFT code, 6 runs (69 atoms): 32 to 59 s each on one H100.", "r²SCAN+rVV10 single points that steer the search in the DFT code, 23 runs (69 atoms): 15 to 33 s each on one H100.", "r²SCAN+rVV10 points that settle a saddle, and its search for lower states, in the DFT code, 7 runs (69 atoms): 66 to 153 s each on one H100.", "PBEsol points that settle a saddle, and its search for lower states, in the DFT code, 4 runs (69 atoms): 29 to 55 s each on one H100.", "search for sites and paths on the learned potential PET-OMAD-S v1.0.0, corrected to the DFT points so far, 6 runs (69 atoms): 3,030 to 7,333 s each on 16 vCPUs (AMD EPYC, Intel Xeon).", "PBEsol single points that steer the search in the DFT code, 30 runs (69 atoms): 11 to 22 s each on one H100.", "r²SCAN+rVV10 relaxation of a clean slab (68 atoms): 20 s on one H100.", "r²SCAN+rVV10 single point of a clean slab, with the search for lower states, in the DFT code (68 atoms): 57 s on one H100.", "PBEsol relaxation of a clean slab (68 atoms): 11 s on one H100.", "PBEsol single point of a clean slab, with the search for lower states, in the DFT code (68 atoms): 29 s on one H100.", "RPBE relaxation of a clean slab (68 atoms): 14 s on one H100.", "RPBE single point of a clean slab, with the search for lower states, in the DFT code (68 atoms): 23 s on one H100."]}